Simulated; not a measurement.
{"material": "amorphous Hf₄₁Si₃₂Al₂₇ oxide", "nominal_atomic_percent": {"Al": 9.42, "Hf": 14.31, "O": 65.1, "Si": 11.17}, "how_its_cells_were_made": "The learned potential PET-MAD-S 1.6 cooled 6 melts of about 101 atoms (starting temperature 4200 to 4500 K) at 92 to 98 K/ps, with its pressure corrected to DFT's, to 45% of their starting temperature, and then to 300 K in a few ps. VASP, in r²SCAN+rVV10 without spin, then relaxed each glass's atoms and volume at 0 K. Springs kept the hot anions from pairing. So fast a quench leaves more disorder than a real glass has, and the composition may really crystallise or unmix.", "cell": "Number 1 of 6. One cell's values scatter about the glass's.", "atoms_in_the_cell": {"Al": 10, "Hf": 14, "O": 65, "Si": 11}, "structure": {"method": "A learned potential's quench, last relaxed in r²SCAN+rVV10 by our DFT code.", "cubic_cell_side_angstrom": 10.593, "positions_angstrom": {"Al": [[0.43, 7.29, 2.31], [5.48, 2.77, 9.16], [7.24, 4.04, 0.77], [1.7, 7.96, 8.31], [10.26, 1.3, 4.18], [1.82, 0.64, 6.12], [3.93, 6.32, 10.02], [6.03, 3.11, 3.15], [1.87, 3.63, 4.82], [6.58, 9.71, 5.84]], "Hf": [[0.63, 5.78, 10.28], [2.73, 4.43, 1.73], [5.08, 10.13, 10.44], [0.57, 0.23, 1.5], [10.25, 5.59, 6.91], [7.1, 6.23, 9.34], [7.2, 7.73, 3.82], [8.4, 8.3, 0.82], [4.95, 2.15, 5.92], [10.13, 8.89, 4.8], [2.2, 1.5, 9.52], [2.59, 4.27, 7.84], [9.87, 2.9, 9.35], [7.72, 0.98, 0.75]], "O": [[4.24, 5.94, 1.2], [5.81, 9.47, 4.19], [0.24, 8.75, 8.74], [4.9, 0.38, 1.98], [6.73, 2.48, 1.65], [10.16, 7.23, 0.65], [0.39, 7.32, 4.06], [3.02, 4.92, 3.93], [4.5, 5.75, 6.07], [8.82, 2.03, 7.91], [2.4, 7.6, 9.98], [4.14, 10.19, 8.7], [9.33, 4.64, 2.88], [1.18, 3.76, 3.09], [9.65, 4.99, 8.75], [1.86, 10.19, 10.47], [9.34, 10.09, 0.79], [7.67, 5.97, 4.43], [1.33, 4.67, 6.19], [6.86, 5.8, 7.39], [4.28, 5.42, 8.41], [6.31, 1.31, 9.77], [2.33, 0.78, 2.38], [8.38, 7.86, 9.17], [6.3, 4.78, 2.19], [5.26, 3.87, 4.63], [0.03, 4.08, 0.67], [7.94, 5.71, 0.42], [1.3, 6.2, 8.19], [0.24, 1.47, 10.38], [6.96, 9.65, 0.19], [4.22, 2.94, 2.39], [10.43, 10.32, 3.39], [3.96, 8.82, 0.9], [5.72, 3.47, 7.31], [5.48, 7.19, 9.8], [2.88, 8.48, 7.2], [1.6, 0.97, 7.78], [1.46, 6.02, 1.64], [8.01, 8.87, 5.27], [2.38, 2.72, 0.83], [10.03, 2.03, 2.49], [3.92, 1.18, 0.1], [7.58, 3.22, 4.11], [6.51, 7.51, 1.85], [1.15, 1.92, 4.98], [8.86, 8.09, 2.8], [9.39, 4.45, 5.58], [1.35, 8.74, 1.77], [9.18, 0.93, 5.48], [8.71, 9.99, 7.6], [1.18, 3.36, 8.81], [5.12, 6.48, 3.65], [7.42, 0.14, 2.62], [6.78, 0.78, 6.51], [0.91, 9.8, 5.78], [6.19, 4.22, 9.89], [2.59, 5.06, 10.18], [8.46, 2.85, 0.1], [3.2, 3.08, 6.05], [5.6, 1.48, 4.13], [9.69, 7.55, 6.79], [5.46, 8.91, 6.83], [3.76, 2.72, 8.67], [3.72, 0.33, 6.19]], "Si": [[5.57, 6.21, 2.07], [4.05, 9.57, 7.21], [2.42, 8.82, 0.54], [3.53, 1.61, 1.66], [9.39, 8.59, 8.08], [10.39, 3.62, 2.23], [8.43, 0.87, 6.89], [4.45, 5.27, 4.55], [8.43, 4.54, 4.28], [5.93, 0.17, 3.2], [5.43, 5.13, 7.25]]}}, "density": {"method": "The volume that VASP's r²SCAN+rVV10 gave after the learned potential's quench.", "known_error": "It was 4% from the measured density (root mean square) in 45 oxide glasses and dense films.", "g_per_cm3": 5.75}, "thermal_conductivity": {"method": "Calculated by the harmonic theory of Allen and Feldman, in r²SCAN+rVV10 without spin, by our plane-wave PAW DFT code. That relaxed the cell's atoms again at its volume, to 0.003 eV/Å, and found its force constants by perturbation theory, at 500 eV and Γ. They were interpolated to 4×4×4 wavevectors, with the long-ranged forces of the Born charges. A mode's diffusivity sums its couplings to the others by the heat flux, and we gave that sum's delta function a Gaussian's standard deviation of 1.4 meV, which is four spacings of the lower half of the modes. The modes have Bose–Einstein statistics, and the structure is frozen at every temperature. Anharmonicity, the long free paths of sound waves, any electrons' heat and a film's interfaces are left out.", "known_error": "It usually reads low, and it failed its check on films. For about 55 bulk oxide glasses at room temperature, it gave a median 0.8 of the measured value, and 0.65 to 1.1 for eight in ten. About a quarter of those were measured as diffusivities, which we multiplied by our own heat capacities. For 19 oxide and nitride films the median was 0.8 too, but that range was 0.5 to 1.6, and it predicted the changes between one laboratory's films no better than assuming none. In–Zn and In–Ga–Zn oxides read 0.45 to 0.75, and no oxide of Hf or Zr could be checked. Other temperatures are nearly unchecked, and the cold values can be much lower still, as Si₃N₄'s was at 100 K.", "cautions": ["Some of these results are doubtful; see the notes after them."], "at_300_k_w_per_m_k": 0.753, "along_x_y_and_z_at_300_k_w_per_m_k": [0.811, 0.687, 0.761], "by_temperature_w_per_m_k": {"100 K": 0.336, "150 K": 0.485, "200 K": 0.6, "250 K": 0.687, "300 K": 0.753, "400 K": 0.84, "500 K": 0.892, "600 K": 0.925}, "notes_on_the_results": {"cautions": ["In this cell, some interpolated modes away from Γ are imaginary, and are left out."]}}, "dielectric_response": {"method": "Perturbation theory in r²SCAN+rVV10 by our DFT code, on a shifted 2×2×2 mesh, with the ions' part from the harmonic modes at Γ. One soft mode can dominate that part in a cell.", "known_error": "These weren't themselves checked against measurements. In 356 oxide cells both constants were a median 2% above those of a method in VASP, whose static constant erred by about 25% against measured oxides. That one was 1.6 to 1.8 times too high for five of nine films with much La or Zr, and only 0.4 to 0.6 of the four highest measured constants, those of Nb₂O₅, SrTa₂O₆, LaLuO₃ and a bismuth borate.", "electronic_dielectric_constant": 3.33, "static_dielectric_constant": 11.2, "mean_born_charges_e": {"Al": 2.97, "Hf": 4.63, "O": -2.04, "Si": 3.45}}, "run_times": ["r²SCAN+rVV10 relaxation, perturbation theory with a field and Allen–Feldman sums in our DFT code (100 atoms): 658 s on 16 vCPUs (AMD EPYC)."]}